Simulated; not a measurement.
{"formula": "ZnGaAsS", "space_group": "R3m", "property": "point defect", "of": {"defect": "O on As's site"}, "method": {"name": "HSE06 supercell at one k-point, with the atoms held where r²SCAN left them after a search in PBEsol, and corrected for its size", "program": "VASP 6.6.1, with our DFT code for the band gap and the permittivities, and pydefect 0.10.1 for the correction"}, "notes": ["Charges from +1 to −3 were calculated, in a supercell of 48 atoms whose images lie 10.4 Å apart. There, at one mean-value k-point, away from Γ, VASP relaxed 19 defect structures with PBEsol, and then, with r²SCAN, the best at each charge that the defect held. A relaxation stops, often at its first step in the second functional, once it is predicted to gain under 4 meV more in the first or 8 meV in the second, and that gain is counted. One that runs out of steps may have up to 50 meV left. The size correction (after Kumagai and Oba) uses a static permittivity of 10.7 to 11.1 by axis.", "Only the nearest neighbours are listed, so longer bonds may be left out.", "The remaining notes are on the crystal's structure and ground state.", "The gap in r²SCAN is typically 20 to 30% too narrow, by our tests."], "structure": {"cell": {"a": 3.922, "c": 19.163}, "sites": [["Zn", "3a", 0, 0, 0], ["Ga", "3a", 0, 0, 0.4974], ["As", "3a", 0, 0, 0.8732], ["S", "3a", 0, 0, 0.3748]], "relaxed_in": "r²SCAN", "starting_structure": "a calculated one, made by putting other elements into a structure from the Materials Project or the Crystallography Open Database and relaxing it with the learned potential PET-OMat"}, "values": {"host_band_gap_eV": 1.92, "stable_charges": [1, -1], "transition_levels": [{"charges": "+1/-1", "above_valence_band_eV": 1.5, "below_conduction_band_eV": 0.42}]}, "ground_state": {"method": "r²SCAN", "program": "our DFT code", "energy_above_hull_meV_per_atom": 40, "magnetic_order": "none"}, "notes_on_the_results": {"notes": ["VASP then ran HSE06 on five of the defect's structures and on the perfect cell, with the atoms held. Those are the states that were stable in r²SCAN or might become so, and the hybrid hasn't tested any other charge. The valence-band top is the perfect cell's highest level, moved by r²SCAN's step from its k-point to the true top, and the gap of 1.9 eV is HSE06's by our DFT code.", "As the Fermi level rises through the gap, the defect's charge goes from +1 to −1. (+1/−1) lies 1.50 eV above the valence-band top and 0.42 eV below the conduction-band bottom. It takes more than one electron at once (negative U), and there the charge 0 lies 0.37 eV higher.", "Counting from the valence-band top, the study from r²SCAN's energies, in the same gap, has (+1/−1) at 1.36 eV.", "At a charge of +1, it has 3 Ga at 2.00 Å, where As had 3 Ga at 2.41 Å and 1 Zn at 2.43 Å (of which 1 Zn is now 3.59 Å away), and lies 0.6 Å off the site. At a charge of −1, it has 2 Ga at 1.91 to 2.05 Å and 1 Zn at 1.96 Å, where As had 3 Ga at 2.41 Å and 1 Zn at 2.43 Å (of which 1 Ga is now 2.85 Å away), and lies 0.7 Å off the site, and one Ga atom has moved 0.9 Å towards the defect's site."], "on_the_method": {"known_error": "Twenty donors' levels were 0.13 eV from measured ones on average, but the eight deeper than 0.1 eV were 0.3 off and the worst 1.2."}}, "run_times": {"this_property": ["Our DFT code, r²SCAN single point (4 atoms, 108 k-points): 7 s on 4 vCPUs (Intel Xeon).", "Our DFT code, HSE06 single point with band energies (4 atoms, 196 k-points, bands at 1 k-point): 32 s on 16 vCPUs (AMD EPYC).", "Our DFT code, r²SCAN single point with band energies (4 atoms, 256 k-points, bands at 4 k-points): 6 s on 4 vCPUs (AMD EPYC).", "Our DFT code, r²SCAN DFPT Γ-point phonons, permittivity and Born charges with their ground state (4 atoms, 256 k-points, 864-point k-mesh for the density and further k-points of its own for the field's response): 91 s on 4 vCPUs (AMD EPYC).", "pydefect, finite-size charge corrections, 24 runs: 2 to 3 s each on 4 vCPUs, summing to 55 s.", "Its runs, timed or not, include those on the perfect crystal, and the semilocal search for the defect's structures."]}}